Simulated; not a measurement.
{"formula": "Cs2MgGe3Se8", "space_group": "P2_12_12_1", "property": "relaxed structure and ground state", "method": {"name": "r²SCAN+rVV10", "program": "dft", "in_general": "The crystal is relaxed with density functional theory in a plane-wave PAW code, using r²SCAN+rVV10, with spin. That is r²SCAN, a meta-GGA functional, with the nonlocal rVV10 term for dispersion forces. DFT starts from a learned potential's guess (PET-MAD or PET-OMat) where that lies near the starting structure, and from the starting structure too where the guess goes far. A few collinear magnetic orders are tried wherever a moment survives, and the relaxation keeps the starting symmetry unless such an order lowers it. All this is at 0 K, for perfectly ordered crystals, without zero-point energy, spin–orbit coupling or a Hubbard U."}, "values": {"volume_Å3_per_atom": 30.76, "density_g_per_cm3": 4.4, "formation_energy_eV_per_atom": -0.845, "cohesive_energy_eV_per_atom": 3.5, "band_gap_eV": 1.88, "least_direct_gap_eV": 1.88, "magnetic_order": "none"}, "structure": {"cell": {"a": 7.677, "b": 12.608, "c": 17.796}, "sites": [["Cs", "4a", 0.2292, 0.1865, 0.3487], ["Cs", "4a", 0.243, 0.122, 0.947], ["Mg", "4a", 0.0151, 0.0013, 0.6531], ["Ge", "4a", 0.0136, 0.5252, 0.3459], ["Ge", "4a", 0.2363, 0.5527, 0.6767], ["Ge", "4a", 0.241, 0.5614, 0.0168], ["Se", "4a", -0.0026, 0.4007, 0.4496], ["Se", "4a", 0.0066, 0.9105, 0.2632], ["Se", "4a", 0.0074, 0.1247, 0.7679], ["Se", "4a", 0.0145, 0.1226, 0.5361], ["Se", "4a", 0.2203, 0.3688, 0.6409], ["Se", "4a", 0.2321, 0.1324, 0.151], ["Se", "4a", 0.2342, 0.3774, 0.0512], ["Se", "4a", 0.2397, 0.3703, 0.8427]], "relaxed_in": "r²SCAN+rVV10", "starting_structure": "a measured one from the Crystallography Open Database", "before_relaxation": {"space_group": "P2_12_12_1", "cell": {"a": 7.663, "b": 12.724, "c": 17.772}, "sites": [["Cs", "4a", 0.2306, 0.1874, 0.3483], ["Cs", "4a", 0.2442, 0.1261, 0.9462], ["Mg", "4a", 0.0193, 0.001, 0.6524], ["Ge", "4a", 0.0168, 0.5255, 0.3467], ["Ge", "4a", 0.235, 0.5501, 0.6776], ["Ge", "4a", 0.2399, 0.56, 0.017], ["Se", "4a", 0, 0.4027, 0.4497], ["Se", "4a", 0.0038, 0.9127, 0.2622], ["Se", "4a", 0.0089, 0.1212, 0.7677], ["Se", "4a", 0.0154, 0.1207, 0.5353], ["Se", "4a", 0.221, 0.3694, 0.6402], ["Se", "4a", 0.2285, 0.1313, 0.1501], ["Se", "4a", 0.2341, 0.3796, 0.053], ["Se", "4a", 0.2365, 0.3719, 0.8435]]}}, "measured": ["Measured at an unlisted temperature: a = 7.663 Å, b = 12.724 Å and c = 17.772 Å (Morris et al., Chemistry of Materials, 2013; COD 4001805). The relaxed volume is 0.6% smaller. In the measured cell, the relaxed fractional coordinates put every atom within 0.06 Å of its measured place."], "notes_on_the_results": {"notes": ["Relaxed Cs₂MgGe₃Se₈: space group P2_12_12_1, 56 atoms in the primitive cell, 30.76 Å³ per atom, 4.40 g/cm³", "Neighbours: Cs1 has 10 Se at 3.58 to 4.28 Å and 1 Cs at 4.27 Å [1 more Se at 4.64 Å]. Cs2 has 9 Se at 3.63 to 3.94 Å. Mg has 4 Se (1 at 2.56, 2 at 2.57 and 1 at 2.58 Å) [MgSe₄ tetrahedron, angles 99 to 115°]. Ge1, Ge2 and Ge3 have 4 Se at 2.30 to 2.43 Å [GeSe₄ tetrahedron, angles 96 to 117°]. Se1 has 2 Ge at 2.39 and 2.43 Å (102° apart) and 3 Cs (1 at 3.70, 1 at 3.82 and 1 at 4.28 Å). Se2 and Se7 have 2 Ge at 2.38 to 2.43 Å (83 to 101° apart) and 3 Cs at 3.72 to 4.16 Å. Se3 and Se6 have 1 Ge at 2.30 to 2.32 Å, 1 Mg at 2.57 Å and 2 Cs at 3.58 to 3.81 Å. Se4 has 1 Ge at 2.31 Å, 1 Mg at 2.58 Å and 3 Cs (1 at 3.81, 1 at 3.85 and 1 at 3.94 Å). Se5 has 2 Ge at 2.40 and 2.41 Å (83° apart) and 2 Cs at 3.84 and 3.97 Å. Se8 has 1 Ge at 2.31 Å, 1 Mg at 2.56 Å and 1 Cs at 3.64 Å. The shortest Ge–Ge distance is 3.19 Å and Mg–Ge 3.65 Å.", "Formation energy: −0.845 eV per atom, from bcc Cs (space group Im-3m), hcp Mg (space group P6_3/mmc), Ge (space group Fd-3m) and trigonal Se (space group P3_121).", "Magnetism: no moments survive from a start with parallel spins.", "Band gap (r²SCAN+rVV10): 1.88 eV, direct, at Γ."]}, "run_times": {"this_calculation": ["The learned potential PET-MAD, first guess at the structure, which DFT may not use (56 atoms): 18 s on 4 vCPUs (AMD EPYC).", "r²SCAN+rVV10 single point, 2 runs (56 atoms): 46 s (6 k-points, spin-polarised) and 86 s (45 k-points) on 16 vCPUs (AMD EPYC).", "r²SCAN+rVV10 relaxation (56 atoms, 6 k-points, 7 steps): 57 s on 16 vCPUs (AMD EPYC).", "r²SCAN+rVV10 single point with band energies, 3 runs (56 atoms, 8 k-points): from 44 s (bands at 8 k-points) to 99 s (bands at 27 k-points) on 16 vCPUs (AMD EPYC), summing to 3.2 min.", "Together these used 1.7 vCPU-hours."]}}